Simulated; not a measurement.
{"material": "amorphous SiO₂/largely crystalline HfO₂ with an oxide layer of 75% Ce and 25% Eu", "family": "dipole layers between amorphous silica and largely crystalline hafnia", "design": {"dopant": "Eu", "codopant": "Ce", "share": 75}, "added_cations_1e14_per_cm2": {"Ce": 5.44, "Eu": 1.81}, "method": "Learned potentials made this structure. NEP89 quenched the two films, and PET-MAD relaxed them, and then, with every mass set to 25 u, melted the middle of the stack at 5000 K, held it at 3200 K for 4.5 ps, cooled it to 1400 K in 9 ps and then to 100 K, and relaxed it. r²SCAN in VASP at 420 eV (PAW, Γ point, dipole correction) then relaxed it for up to 12 steps, towards 0.12 eV/Å. Atoms tagged 0 stayed where the potentials put them, and those tagged 2 moved as one body. A threshold shift is the vacuum step of a blank, which is the same stack with a layer of HfO₂, less this stack's. The learned potential is poor for open 4f shells, so it melted Y in place of Eu, and only the DFT relaxation tells the two apart. There Eu is trivalent, with its 4f electrons held in the core, so their levels are left out of the gap. Our DFT code has no PAW file of Eu, Gd or Yb with 4f in the core, so VASP calculated these cells. The undoped ones are our DFT code's.", "check_against_measurements": "This method missed its check: for six elements, differences between mean shifts were 0.32 V off, where 0.25 was allowed and predicting no change gives 0.44. That supports a large change's direction, and not its size. The other quantities are unchecked. No measured shift was compared for Ce. No measured shift was compared for Eu.", "limits": "There is no silicon channel, gate metal or fixed charge, and the layer was put at the interface by hand. The potentials have no explicit long-range electrostatics. PET-MAD's energies favour large dipoles more than r²SCAN's do, so it probably exaggerates differences between layers. The slab's free faces can set its gap. The melt's height is fixed by an assumed volume for each oxide, which the added thickness mostly repeats.", "note": "This is one small glass. Its step scatters from glass to glass by 0.6 to 1.2 V, depending on the layer, so only the mean of many is a prediction. A state's shares are of its weight inside VASP's PAW spheres, and another division would give other shares.", "zero_of_the_shifts": "The blank only adds HfO₂ to HfO₂, which should shift nothing, yet its vacuum step lies 0.26 ± 0.05 V from that of the stack with no layer, for an unknown cause. So the zero of these shifts is unsure by about that much, and those from the blank were mostly more negative than the measured ones.", "threshold_shift_of_all_cells_V": {"mean": -0.483, "standard_error": 0.062, "cells": 123, "mean_from_the_stack_with_no_layer": -0.203}, "r2SCAN": {"vacuum_step_hafnia_less_silica_eV": -1.777, "slab_gap_eV": 1.658, "highest_filled_state_shares": {"O": 0.85, "Si": 0.0, "Hf": 0.04, "Ce": 0.06, "Eu": 0.05}, "lowest_empty_state_shares": {"O": 0.01, "Si": 0.0, "Hf": 0.0, "Ce": 0.99, "Eu": 0.0}, "threshold_shift_V": 0.381, "largest_force_left_eV_per_angstrom": 0.122, "dopants": {"Ce": {"effective_coordination_number": 5.77, "oxygen_bond_angstrom": 2.249, "share_of_its_oxygens_on_Si": 0.16, "share_of_its_oxygens_on_Hf": 0.81}, "Eu": {"effective_coordination_number": 5.56, "oxygen_bond_angstrom": 2.281, "share_of_its_oxygens_on_Si": 0.08, "share_of_its_oxygens_on_Hf": 0.75}}, "Si_O_Si_bridges": 44, "oxygens_on_one_Si": 8, "O_O_bonds": 0}, "structure_from_the_learned_potentials": {"cell_angstrom": [10.5, 10.5, 30.0], "elements": "O O Si O Si O O O O O Si Si O O O O O O O Si O O Si O O O O O Si O O O O Si O Si O Si O O Si O O O Si O O O Si O Si Si Si Si Si O O O O O O O O O Si Si Si Si O Si O Si O O O Hf O O O O O O O Hf Hf O O O O O Hf Hf O O O O O O Hf Hf O O Hf O Hf O O Hf Hf O Hf Hf O O Hf O Hf O O Hf O O O O O O Hf O Hf O O Hf O O O Hf O Hf Hf O O Hf Hf O Ce O O O O O O Ce Ce O O O O Eu O Ce O O O O Eu Ce Ce", "tags": "11101100100001111100010011001010101110101001101101000000001100000111111121221212111222211121221111211111122112211222122221212222112211121122211211111111111111111111111", "positions_angstrom": [[2.819, 3.523, 11.999], [10.312, 4.168, 9.757], [2.368, 0.443, 9.684], [2.556, 7.418, 8.926], [1.758, 2.315, 12.084], [7.205, 10.296, 16.62], [2.048, 0.667, 8.099], [3.734, 3.728, 6.165], [1.609, 9.566, 10.022], [0.396, 8.59, 7.881], [4.088, 7.032, 8.576], [5.14, 9.681, 7.046], [4.251, 5.845, 7.488], [0.333, 3.07, 12.229], [4.677, 1.578, 14.586], [8.699, 9.06, 14.709], [0.324, 7.313, 10.233], [0.925, 8.59, 12.488], [7.866, 5.01, 7.776], [4.957, 4.532, 6.85], [5.914, 10.472, 8.248], [8.286, 10.459, 9.46], [1.022, 4.642, 8.739], [4.654, 8.32, 7.786], [6.395, 1.4, 10.596], [6.152, 9.299, 10.44], [7.579, 8.41, 8.077], [7.849, 2.363, 8.516], [9.732, 3.475, 11.134], [9.134, 9.117, 6.004], [0.652, 8.286, 15.173], [1.551, 3.405, 7.827], [6.754, 4.464, 10.065], [1.189, 8.236, 9.229], [7.058, 0.589, 14.036], [0.596, 7.155, 11.843], [2.084, 7.885, 18.824], [7.139, 3.821, 8.596], [4.437, 5.279, 11.464], [9.204, 5.132, 5.633], [2.837, 4.986, 11.31], [6.347, 9.361, 5.971], [3.873, 10.435, 6.373], [2.296, 4.936, 9.75], [5.463, 0.292, 13.963], [7.524, 7.031, 5.89], [6.934, 6.327, 11.781], [1.724, 1.575, 10.628], [2.306, 0.413, 6.515], [3.945, 0.341, 10.049], [7.704, 5.474, 6.228], [7.001, 9.549, 9.071], [0.225, 5.644, 6.021], [2.143, 3.384, 6.285], [7.676, 8.526, 6.452], [5.615, 3.677, 8.067], [6.231, 4.824, 5.821], [2.024, 1.841, 5.782], [5.243, 6.738, 9.675], [8.994, 2.07, 10.825], [0.423, 7.21, 5.565], [0.58, 5.734, 7.615], [1.295, 9.807, 5.85], [1.266, 4.502, 5.456], [0.193, 8.676, 6.29], [5.855, 5.669, 10.744], [8.279, 5.805, 12.577], [7.864, 1.458, 9.886], [9.662, 6.707, 12.492], [8.009, 10.45, 15.205], [1.959, 1.308, 13.327], [5.336, 0.171, 10.874], [9.172, 6.827, 22.709], [3.875, 7.846, 16.814], [7.423, 9.58, 24.482], [5.675, 8.291, 24.103], [3.898, 0.164, 20.752], [2.177, 4.307, 22.519], [5.213, 9.45, 14.826], [3.926, 1.897, 24.541], [5.306, 2.619, 19.104], [7.138, 2.786, 16.92], [0.412, 5.426, 20.875], [9.179, 3.048, 24.107], [0.424, 0.463, 23.008], [5.68, 4.299, 22.522], [0.428, 1.897, 24.536], [3.776, 10.478, 16.923], [0.547, 0.222, 20.872], [9.184, 2.724, 18.701], [9.173, 8.292, 24.101], [0.506, 1.561, 19.133], [3.92, 9.581, 24.477], [7.424, 7.14, 24.529], [0.861, 2.735, 17.382], [1.48, 0.231, 15.651], [7.309, 0.162, 20.786], [7.353, 8.045, 20.445], [7.424, 5.708, 23.003], [5.354, 9.28, 16.818], [7.41, 5.435, 20.806], [3.708, 5.167, 16.906], [3.813, 1.13, 18.69], [3.984, 8.081, 20.48], [2.197, 9.275, 20.418], [3.922, 7.142, 24.529], [3.924, 4.337, 24.475], [0.388, 6.635, 19.096], [1.574, 4.551, 16.675], [0.42, 9.583, 24.473], [3.923, 5.71, 23.003], [2.826, 1.696, 15.295], [9.203, 5.364, 18.89], [7.428, 1.895, 24.544], [3.925, 0.463, 23.015], [0.426, 4.338, 24.47], [5.667, 9.21, 20.379], [5.678, 9.55, 22.524], [2.175, 6.83, 22.705], [5.679, 3.046, 24.109], [2.177, 1.578, 22.721], [9.273, 0.99, 15.27], [5.674, 6.824, 22.712], [1.954, 10.494, 18.724], [2.172, 9.553, 22.519], [9.177, 4.302, 22.519], [2.177, 3.049, 24.105], [5.678, 1.574, 22.728], [2.041, 4.07, 20.481], [3.936, 5.031, 20.734], [9.175, 1.578, 22.723], [7.426, 0.46, 23.016], [0.302, 2.907, 20.644], [7.693, 6.578, 16.82], [5.563, 10.442, 18.719], [2.173, 8.294, 24.098], [8.002, 5.739, 14.152], [5.823, 4.131, 20.402], [0.424, 5.712, 22.997], [7.429, 4.336, 24.477], [9.168, 9.553, 22.522], [9.123, 4.037, 20.382], [7.548, 6.678, 18.841], [0.425, 7.142, 24.525], [0.302, 9.943, 14.017], [0.498, 8.078, 20.648], [3.704, 2.442, 17.091], [5.927, 5.224, 18.657], [4.978, 0.105, 12.43], [2.502, 2.368, 19.622], [1.829, 6.068, 12.035], [7.39, 1.414, 18.833], [9.329, 6.784, 15.577], [1.9, 5.11, 18.786], [0.766, 6.522, 17.045], [8.688, 4.407, 11.894], [2.339, 3.573, 15.124], [1.975, 8.912, 16.831], [5.844, 7.948, 18.473], [3.946, 6.625, 18.6], [7.441, 2.888, 20.571], [9.405, 0.277, 18.721], [9.29, 7.864, 18.595], [10.251, 4.639, 15.708], [9.33, 2.869, 16.381], [9.213, 9.285, 20.3], [5.308, 3.792, 16.773]]}, "structure_after_r2SCAN": {"cell_angstrom": [10.5, 10.5, 30.0], "elements": "O O Si O Si O O O O O Si Si O O O O O O O Si O O Si O O O O O Si O O O O Si O Si O Si O O Si O O O Si O O O Si O Si Si Si Si Si O O O O O O O O O Si Si Si Si O Si O Si O O O Hf O O O O O O O Hf Hf O O O O O Hf Hf O O O O O O Hf Hf O O Hf O Hf O O Hf Hf O Hf Hf O O Hf O Hf O O Hf O O O O O O Hf O Hf O O Hf O O O Hf O Hf Hf O O Hf Hf O Ce O O O O O O Ce Ce O O O O Eu O Ce O O O O Eu Ce Ce", "tags": "11101100100001111100010011001010101110101001101101000000001100000111111121221212111222211121221111211111122112211222122221212222112211121122211211111111111111111111111", "positions_angstrom": [[2.829, 3.502, 12.01], [10.309, 4.164, 9.749], [2.361, 0.44, 9.678], [2.556, 7.418, 8.926], [1.754, 2.306, 12.076], [7.143, 10.212, 16.63], [2.048, 0.667, 8.099], [3.734, 3.728, 6.165], [1.596, 9.568, 10.022], [0.396, 8.59, 7.881], [4.088, 7.032, 8.576], [5.14, 9.681, 7.046], [4.251, 5.845, 7.488], [0.335, 3.072, 12.218], [4.615, 1.467, 14.581], [8.63, 8.962, 14.738], [0.332, 7.307, 10.237], [1.005, 8.566, 12.486], [7.866, 5.01, 7.776], [4.957, 4.532, 6.85], [5.914, 10.472, 8.248], [8.282, 10.464, 9.477], [1.022, 4.642, 8.739], [4.654, 8.32, 7.786], [6.375, 1.376, 10.602], [6.144, 9.276, 10.427], [7.579, 8.41, 8.077], [7.849, 2.363, 8.516], [9.729, 3.488, 11.129], [9.134, 9.117, 6.004], [0.56, 8.179, 15.108], [1.551, 3.405, 7.827], [6.756, 4.462, 10.07], [1.189, 8.236, 9.229], [7.013, 0.506, 14.04], [0.616, 7.142, 11.842], [2.036, 7.77, 18.848], [7.139, 3.821, 8.596], [4.441, 5.262, 11.462], [9.204, 5.132, 5.633], [2.842, 4.964, 11.315], [6.347, 9.361, 5.971], [3.873, 10.435, 6.373], [2.293, 4.927, 9.759], [5.419, 0.191, 13.956], [7.524, 7.031, 5.89], [6.937, 6.348, 11.77], [1.721, 1.582, 10.617], [2.306, 0.413, 6.515], [3.935, 0.327, 10.04], [7.704, 5.474, 6.228], [7.001, 9.549, 9.071], [0.225, 5.644, 6.021], [2.143, 3.384, 6.285], [7.676, 8.526, 6.452], [5.615, 3.677, 8.067], [6.231, 4.824, 5.821], [2.024, 1.841, 5.782], [5.234, 6.731, 9.68], [8.953, 2.1, 10.844], [0.423, 7.21, 5.565], [0.58, 5.734, 7.615], [1.295, 9.807, 5.85], [1.266, 4.502, 5.456], [0.193, 8.676, 6.29], [5.858, 5.669, 10.744], [8.286, 5.844, 12.565], [7.847, 1.463, 9.892], [9.659, 6.763, 12.485], [7.952, 10.361, 15.216], [1.936, 1.278, 13.31], [5.317, 0.139, 10.865], [9.106, 6.621, 22.689], [3.857, 7.728, 16.826], [7.356, 9.373, 24.462], [5.609, 8.084, 24.083], [3.832, 0.022, 20.738], [2.111, 4.101, 22.499], [5.179, 9.35, 14.831], [3.86, 1.691, 24.521], [5.221, 2.502, 19.095], [7.029, 2.694, 16.93], [0.35, 5.28, 20.866], [9.112, 2.842, 24.087], [0.358, 0.257, 22.988], [5.614, 4.093, 22.502], [0.362, 1.691, 24.516], [3.732, 10.382, 16.899], [0.501, 0.082, 20.856], [9.113, 2.614, 18.694], [9.107, 8.085, 24.081], [0.448, 1.444, 19.118], [3.854, 9.375, 24.457], [7.358, 6.933, 24.509], [0.791, 2.657, 17.388], [1.417, 0.145, 15.593], [7.236, 0.01, 20.768], [7.299, 7.906, 20.444], [7.358, 5.502, 22.983], [5.296, 9.174, 16.817], [7.345, 5.274, 20.8], [3.627, 5.071, 16.923], [3.749, 1.016, 18.676], [3.937, 7.962, 20.474], [2.139, 9.153, 20.403], [3.855, 6.935, 24.509], [3.858, 4.13, 24.454], [0.331, 6.519, 19.103], [1.529, 4.457, 16.678], [0.354, 9.376, 24.453], [3.856, 5.504, 22.983], [2.768, 1.594, 15.268], [9.151, 5.244, 18.886], [7.362, 1.689, 24.524], [3.859, 0.257, 22.995], [0.36, 4.132, 24.45], [5.632, 9.082, 20.359], [5.612, 9.343, 22.504], [2.109, 6.623, 22.685], [5.612, 2.839, 24.089], [2.111, 1.371, 22.7], [9.218, 0.899, 15.272], [5.608, 6.617, 22.692], [1.894, 10.389, 18.71], [2.106, 9.347, 22.499], [9.11, 4.096, 22.499], [2.111, 2.843, 24.085], [5.611, 1.368, 22.707], [1.973, 3.939, 20.463], [3.867, 4.89, 20.732], [9.109, 1.372, 22.703], [7.36, 0.254, 22.996], [0.241, 2.778, 20.615], [7.593, 6.445, 16.847], [5.496, 10.333, 18.707], [2.107, 8.087, 24.078], [8.007, 5.745, 14.139], [5.755, 3.986, 20.394], [0.357, 5.506, 22.977], [7.363, 4.129, 24.457], [9.102, 9.346, 22.502], [9.058, 3.901, 20.364], [7.489, 6.548, 18.837], [0.359, 6.936, 24.505], [0.229, 9.882, 13.966], [0.443, 7.941, 20.637], [3.638, 2.332, 17.081], [5.838, 5.111, 18.675], [4.949, 0.021, 12.42], [2.444, 2.251, 19.601], [1.815, 6.028, 12.046], [7.316, 1.295, 18.809], [9.288, 6.75, 15.618], [1.835, 4.999, 18.786], [0.748, 6.474, 17.059], [8.717, 4.448, 11.895], [2.284, 3.471, 15.141], [1.909, 8.776, 16.804], [5.802, 7.851, 18.49], [3.893, 6.528, 18.65], [7.371, 2.752, 20.537], [9.351, 0.175, 18.709], [9.234, 7.729, 18.588], [10.237, 4.613, 15.704], [9.237, 2.831, 16.358], [9.156, 9.161, 20.285], [5.218, 3.72, 16.79]]}, "run_times": ["melt and quench of 2 cells with the learned potential PET-MAD, 64 runs (167 atoms): 2,068 to 5,262 s each on 4 vCPUs (AMD EPYC, Intel Xeon).", "r²SCAN relaxation in VASP, 128 runs (167 atoms): 1,281 to 13,931 s each on 16 vCPUs (AMD EPYC, Intel Xeon).", "HSE06 single point in VASP, 4 runs (167 atoms): 1,666 to 3,541 s each on 16 vCPUs (AMD EPYC, Intel Xeon)."]}